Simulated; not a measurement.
{"formula": "SiC", "crystal": "4H-SiC", "space_group": "P6_3mc", "property": "how much a point defect lowers the lattice thermal conductivity", "of": {"defect": "Te on C's site", "site": "2a (0, 0, 0.1874)", "charge": 2, "unpaired_electrons": 0, "guest's_distance_from_that_site_in_r²SCAN_Å": 0.1, "masses_amu": {"Te": 127.6, "C": 12.0}, "1e20_per_cm3_as_percent_of_the_atoms": 0.1}, "series": ["Defects on C's site in 4H-SiC, at a charge of +2, as scatterers of heat", "Te on C's site in 4H-SiC, at each charge, as a scatterer of heat", "Te on C's site in different crystals, at a charge of +2, as a scatterer of heat"], "method": {"programs": "VASP 6.6.1 for the forces, phono3py 4.13 for three-phonon scattering and the Boltzmann equation, FourPhonon 1.3 for four-phonon scattering, and our own scripts for the sum over the three lowest branches, isotope scattering (by Tamura's formula), relaxations, force constants and T-matrix", "steps": ["The defect's spin and starting structure were taken from a separate search of ours in VASP, among several structures.", "It was relaxed in r²SCAN in supercells of 72 and 256 sites, and from r²SCAN's structure in HSE06 and in PBEsol in 72, each at that method's own lattice constants, in a uniform background charge. Since one k-point can distort a defect in the small supercell, r²SCAN relaxed it there with 3 symmetric ones, and the force that one alone then leaves was taken out of the other two methods' relaxations. Its distances and stretching constants are given for the large supercell in r²SCAN, and for the small one in the other two.", "In each of those, force constants were calculated for the guest and its first neighbours, and for any far-moved or spin-bearing atoms and their neighbours, by moves of ±0.02 Å, with symmetry used for equivalent atoms. In r²SCAN's small supercell that was done for the nearest 18 atoms, out to about the second neighbours, and every method takes the outer ones' part from there. HSE06 and PBEsol take the change from the small supercell to the large one from r²SCAN. Further out, to about 8 Å, the change in the force constants comes from the defect's strain and the pure crystal's third-order constants.", "Each phonon's rate of scattering is the T-matrix's, which holds to all orders for one defect in an endless crystal (after Mingo and others, 2010). It's averaged over the defect's orientations, multiplied by the concentration, and added to the phonon's other rates. A rate that is given for a frequency is a weighted mean over the phonons within about 12% of it, each scaled to it as the fourth power (or within about 20% and as the square, for the pure crystal's). So near a sharp resonance it can be far from the rate at that very frequency. Mass and bonds interfere, so their separate parts don't add up to the whole. A resonance here is a frequency at which one scattering channel's phase shift rises through an odd multiple of π/2, where that channel scatters as strongly as it can. It may be sharp or very broad, and is counted only if the shift goes on by at least 0.1π before it falls back. The shifts are found with the crystal's spectrum smoothed over about 0.2% of its highest frequency, so a resonance that needs a sharper feature of that spectrum, such as a flat band's edge, isn't counted. In 200 tests on coarser grids of frequencies and wavevectors, 96% gave the same result within 3%. In the others the lowest resonance moved by up to 60%, or was found on only one grid.", "The pure crystal was relaxed in each method, at 0 K and with no thermal expansion. HSE06's was relaxed in r²SCAN with the hybrid's change in the forces and stress added, as found in a supercell of 72 atoms.", "Its harmonic force constants come from moving each atom by ±0.02 Å, in r²SCAN in a supercell of 256 atoms. HSE06's and PBEsol's are those, plus the method's own difference from r²SCAN in 72 atoms. Each supercell has one k-point, away from Γ, and a cutoff of 420 eV. The dipoles' long-range part has VASP's Born charges in PBEsol, and the electronic permittivity in r²SCAN from our DFT code. It's multiplied by 1.02 in HSE06 and 0.92 in PBEsol, as fitted to their distant force constants.", "Its third- and fourth-order constants were fitted to the forces in small, randomly shaken supercells, in r²SCAN and in PBEsol. HSE06 has no fit of its own. It takes r²SCAN's, with the third order multiplied by 1.03, the ratio of the two methods' cubic forces in one shaken supercell.", "The conductivity is the lattice's alone, with three-phonon, four-phonon and natural isotope scattering, and is a mean over directions unless one is named. Relaxation times were summed over a mesh of 3,703 wavevectors, except in the three lowest branches, which our own script summed over 6,000 distinct ones that crowd towards Γ. There the three- and four-phonon rates are interpolated, with the three-phonon ones near Γ calculated on meshes two and four times as fine. For longer waves than were calculated, both are taken to fall as the square of the frequency. What the full solution of the Boltzmann equation adds to the relaxation times' result was taken from a mesh of 1,125 wavevectors, and the tunnelling between branches was added."], "known_error": "This method missed our pass mark against measurements at 300 K. For 11 impurities that give few free carriers, r²SCAN's added thermal resistivity is typically off by a factor of 1.6, either way, where the mark was 1.5. The worst three are off by 2.5 to 3, and the conductivity itself typically by 22%. Of 21 pairs of their samples that differ clearly, 15 are in the right order. A twelfth impurity gave no result. It's much worse for dopants that give free carriers. For five in Si, 3C-SiC and GaN, the measured added resistivity is typically four times r²SCAN's, and can be far more, probably because the carriers' own scattering is left out. So these values aren't those of a crystal with that many free carriers. The change in the force constants is cut off beyond the nearest atoms, in every method alike. Against r²SCAN's own forces for a frozen sound wave, on ten dopants, that put the bonds' part of the scattering off by about 10% in the middle of the acoustic band, and by a typical factor of 1.5 (2.7 at worst) at the lowest frequencies tested, either way. Against published calculations of 12 defects, r²SCAN's added resistivity is within 40% for nine. For three shallow dopants it's about two to four times smaller than theirs, which we haven't explained."}, "results": {"r²SCAN": {"mean_conductivity_at_300_K_without_free_carriers_W_per_m_K": {"pure": 412, "1e17 per cm³": 406, "1e18 per cm³": 375, "1e19 per cm³": 282, "1e20 per cm³": 129, "1e21 per cm³": 36.8}, "defects_per_cm3_that_lower_it_by": {"a tenth": 1.2e+18, "half": 3.2e+19}, "with_1e20_defects_per_cm3": {"fall_at_300_K_percent": 69, "added_thermal_resistivity_at_300_K_m_K_per_kW": 5.3, "conductivity_at_300_K_with_part_of_the_scattering_W_per_m_K": {"the change of mass alone": 141, "the change of the bonds alone": 253}, "other_conductivities_W_per_m_K": {"across c, at 300 K": {"pure": 438, "with_defects": 134}, "along c, at 300 K": {"pure": 360, "with_defects": 120}, "at 200 K": {"pure": 898, "with_defects": 185}, "at 400 K": {"pure": 260, "with_defects": 103}, "at 600 K": {"pure": 150, "with_defects": 75.7}, "with boundaries that limit free paths to 20 nm, at 300 K": {"pure": 32.1, "with_defects": 23.6}, "with boundaries that limit free paths to 100 nm, at 300 K": {"pure": 93.8, "with_defects": 47.6}, "with boundaries that limit free paths to 1000 nm, at 300 K": {"pure": 233, "with_defects": 73.8}}, "below_which_half_of_the_heat_is_carried_by_relaxation_times_at_300_K": {"frequency_THz": {"pure": 5.1}, "free_path_nm": {"pure": 700}}, "mean_scattering_rates_of_phonons_at_300_K_per_ns": {"2 THz": {"by_the_defects": 2.3, "by_their_mass_alone": 1.6, "by_their_bonds_alone": 0.095, "in_the_pure_crystal": 1.9}, "3 THz": {"by_the_defects": 50, "by_their_mass_alone": 14, "by_their_bonds_alone": 0.55, "in_the_pure_crystal": 6.6}, "4 THz": {"by_the_defects": 540, "by_their_mass_alone": 110, "by_their_bonds_alone": 2.2, "in_the_pure_crystal": 6.6}, "6 THz": {"by_the_defects": 80, "by_their_mass_alone": 280, "by_their_bonds_alone": 95, "in_the_pure_crystal": 22}, "8 THz": {"by_the_defects": 100, "by_their_mass_alone": 76, "by_their_bonds_alone": 130, "in_the_pure_crystal": 30}, "12 THz": {"by_the_defects": 140, "by_their_mass_alone": 77, "by_their_bonds_alone": 110, "in_the_pure_crystal": 100}}}, "lowest_resonance": {"frequency_THz": 3.5}, "the_guest's_neighbours": [{"to": "3 Si", "distance_Å": 2.34, "stretching_constant_eV_per_Å2": 14.8}, {"to": "1 Si", "distance_Å": 2.38, "stretching_constant_eV_per_Å2": 11.9}], "C's_neighbours_in_the_pure_crystal": [{"to": "4 Si", "distance_Å": 1.89, "stretching_constant_eV_per_Å2": 10.1}], "principal_stiffnesses_against_moving_that_atom_alone_eV_per_Å2": {"Te": [25.7, 25.7, 26.1], "C in the pure crystal": [25.3, 25.3, 25.5]}}, "HSE06": {"mean_conductivity_at_300_K_without_free_carriers_W_per_m_K": {"pure": 454, "1e17 per cm³": 447, "1e18 per cm³": 409, "1e19 per cm³": 303, "1e20 per cm³": 135, "1e21 per cm³": 38.0}, "defects_per_cm3_that_lower_it_by": {"a tenth": 1e+18, "half": 2.9e+19}, "with_1e20_defects_per_cm3": {"fall_at_300_K_percent": 70, "added_thermal_resistivity_at_300_K_m_K_per_kW": 5.2, "conductivity_at_300_K_with_part_of_the_scattering_W_per_m_K": {"the change of mass alone": 147, "the change of the bonds alone": 270}, "other_conductivities_W_per_m_K": {"across c, at 300 K": {"pure": 482, "with_defects": 139}, "along c, at 300 K": {"pure": 396, "with_defects": 125}, "at 200 K": {"pure": 973, "with_defects": 189}, "at 400 K": {"pure": 287, "with_defects": 108}, "at 600 K": {"pure": 165, "with_defects": 80.0}, "with boundaries that limit free paths to 20 nm, at 300 K": {"pure": 33.0, "with_defects": 24.2}, "with boundaries that limit free paths to 100 nm, at 300 K": {"pure": 98.2, "with_defects": 49.0}, "with boundaries that limit free paths to 1000 nm, at 300 K": {"pure": 251, "with_defects": 76.1}}, "below_which_half_of_the_heat_is_carried_by_relaxation_times_at_300_K": {"frequency_THz": {"pure": 5.1}, "free_path_nm": {"pure": 820}}, "mean_scattering_rates_of_phonons_at_300_K_per_ns": {"2 THz": {"by_the_defects": 2.3, "by_their_mass_alone": 1.6, "by_their_bonds_alone": 0.095, "in_the_pure_crystal": 1.8}, "3 THz": {"by_the_defects": 50, "by_their_mass_alone": 14, "by_their_bonds_alone": 0.54, "in_the_pure_crystal": 6.0}, "4 THz": {"by_the_defects": 600, "by_their_mass_alone": 110, "by_their_bonds_alone": 2.1, "in_the_pure_crystal": 5.9}, "6 THz": {"by_the_defects": 76, "by_their_mass_alone": 280, "by_their_bonds_alone": 95, "in_the_pure_crystal": 20}, "8 THz": {"by_the_defects": 100, "by_their_mass_alone": 76, "by_their_bonds_alone": 140, "in_the_pure_crystal": 30}, "12 THz": {"by_the_defects": 140, "by_their_mass_alone": 77, "by_their_bonds_alone": 110, "in_the_pure_crystal": 91}}}, "lowest_resonance": {"frequency_THz": 3.6}, "the_guest's_neighbours": [{"to": "3 Si", "distance_Å": 2.32, "stretching_constant_eV_per_Å2": 16.4}, {"to": "1 Si", "distance_Å": 2.36, "stretching_constant_eV_per_Å2": 13.1}], "C's_neighbours_in_the_pure_crystal": [{"to": "4 Si", "distance_Å": 1.88, "stretching_constant_eV_per_Å2": 10.6}], "principal_stiffnesses_against_moving_that_atom_alone_eV_per_Å2": {"Te": [25.9, 25.9, 26.3], "C in the pure crystal": [26.1, 26.1, 26.2]}}, "PBEsol": {"mean_conductivity_at_300_K_without_free_carriers_W_per_m_K": {"pure": 415, "1e17 per cm³": 408, "1e18 per cm³": 373, "1e19 per cm³": 276, "1e20 per cm³": 125, "1e21 per cm³": 35.6}, "defects_per_cm3_that_lower_it_by": {"a tenth": 1e+18, "half": 2.9e+19}, "with_1e20_defects_per_cm3": {"fall_at_300_K_percent": 70, "added_thermal_resistivity_at_300_K_m_K_per_kW": 5.6, "conductivity_at_300_K_with_part_of_the_scattering_W_per_m_K": {"the change of mass alone": 136, "the change of the bonds alone": 241}, "other_conductivities_W_per_m_K": {"across c, at 300 K": {"pure": 440, "with_defects": 129}, "along c, at 300 K": {"pure": 363, "with_defects": 116}, "at 200 K": {"pure": 888, "with_defects": 175}, "at 400 K": {"pure": 262, "with_defects": 99.7}, "at 600 K": {"pure": 151, "with_defects": 73.4}, "with boundaries that limit free paths to 20 nm, at 300 K": {"pure": 31.6, "with_defects": 23.2}, "with boundaries that limit free paths to 100 nm, at 300 K": {"pure": 92.0, "with_defects": 46.7}, "with boundaries that limit free paths to 1000 nm, at 300 K": {"pure": 230, "with_defects": 72.2}}, "below_which_half_of_the_heat_is_carried_by_relaxation_times_at_300_K": {"frequency_THz": {"pure": 4.9}, "free_path_nm": {"pure": 850}}, "mean_scattering_rates_of_phonons_at_300_K_per_ns": {"2 THz": {"by_the_defects": 3.1, "by_their_mass_alone": 1.9, "by_their_bonds_alone": 0.12, "in_the_pure_crystal": 2.2}, "3 THz": {"by_the_defects": 170, "by_their_mass_alone": 17, "by_their_bonds_alone": 0.69, "in_the_pure_crystal": 6.0}, "4 THz": {"by_the_defects": 510, "by_their_mass_alone": 170, "by_their_bonds_alone": 3.2, "in_the_pure_crystal": 5.8}, "6 THz": {"by_the_defects": 64, "by_their_mass_alone": 200, "by_their_bonds_alone": 52, "in_the_pure_crystal": 23}, "8 THz": {"by_the_defects": 120, "by_their_mass_alone": 67, "by_their_bonds_alone": 140, "in_the_pure_crystal": 35}, "12 THz": {"by_the_defects": 140, "by_their_mass_alone": 81, "by_their_bonds_alone": 96, "in_the_pure_crystal": 100}}}, "lowest_resonance": {"frequency_THz": 3.3}, "the_guest's_neighbours": [{"to": "3 Si", "distance_Å": 2.34, "stretching_constant_eV_per_Å2": 15.2}, {"to": "1 Si", "distance_Å": 2.37, "stretching_constant_eV_per_Å2": 12.1}], "C's_neighbours_in_the_pure_crystal": [{"to": "4 Si", "distance_Å": 1.89, "stretching_constant_eV_per_Å2": 10.2}], "principal_stiffnesses_against_moving_that_atom_alone_eV_per_Å2": {"Te": [23.5, 23.5, 24.0], "C in the pure crystal": [24.3, 24.3, 24.3]}}}, "agreement": "At 300 K, 1e20 of these defects per cm³ lower the mean conductivity by 69% in r²SCAN, 70% in HSE06 and 70% in PBEsol. So the methods agree closely on the added resistivity, whose largest value is 1.07 times the smallest. Beside that of the C that it replaces, the guest's mean stiffness is 2% higher in r²SCAN, the same in HSE06 and 2% lower in PBEsol. In every method the change of mass alone scatters more than that of the bonds. The lowest resonance is at 3.5 THz in r²SCAN, 3.6 THz in HSE06 and 3.3 THz in PBEsol.", "structure": {"host": {"cell_in_Å": {"r²SCAN": {"a": 3.076, "c": 10.071}, "HSE06": {"a": 3.069, "c": 10.048}, "PBEsol": {"a": 3.079, "c": 10.08}}, "sites_in_r²SCAN": [["Si", "2a", 0.0, 0.0, 0.0], ["Si", "2b", 0.3333, 0.6667, 0.25], ["C", "2a", 0.0, 0.0, 0.1874], ["C", "2b", 0.3333, 0.6667, 0.4381]], "starting_structure": "a calculated one from the Alexandria database"}, "the_guest's_place_in_r²SCAN_as_fractions_of_the_cell": [0.001, 0.001, 0.177], "nearby_atoms_in_r²SCAN_in_Å_from_the_guest_with_x_along_a_and_y_in_the_plane_of_a_and_b": [["Te", 0.0, 0.0, 0.0], ["Si", 0.0, 2.17, 0.88], ["Si", 1.88, -1.09, 0.88], ["Si", -1.88, -1.09, 0.88], ["Si", 0.0, 0.0, -2.38], ["C", 1.59, 0.91, -2.49], ["C", -1.6, 0.92, -2.49], ["C", 0.0, -1.84, -2.49], ["C", -1.58, 2.72, 0.1], ["C", 1.57, -2.73, 0.1], ["C", 3.15, 0.0, 0.1], ["C", 1.57, 2.72, 0.1], ["C", -3.15, 0.0, 0.1], ["C", -1.57, -2.73, 0.1], ["C", 0.0, 1.82, 2.69], ["C", 1.58, -0.91, 2.69], ["C", -1.58, -0.91, 2.7], ["Si", 0.0, 0.0, 3.26]]}, "notes": {"on all the methods": ["These values are for this defect alone, spread at random, with no clusters or precipitates. The higher concentrations may be far more than the crystal can dissolve.", "A charged defect comes with free carriers or with other defects that balance its charge, and their own scattering is left out, as is any heat that carriers conduct. For a shallow dopant, the free carriers can scatter more than the dopant does.", "The charge's pull on the ions is included only within the supercell. In 16 tests in r²SCAN, carrying it on to 11 Å by Coulomb's law typically raised the added resistivity by about 10% (from −4 to +21%), so it's probably a little low here, unless other charges screen that pull. The rates at the lowest frequencies typically rose by half, and at most nearly threefold, while some others fell. In 56 more tests it moved the lowest resonance by over 10% in about a tenth, and at most by a factor of two.", "Spin–orbit coupling is left out.", "In r²SCAN, the added resistivity at 1e20 per cm³ changes by 4.4% without the finest mesh of wavevectors, by relaxation times, and by 0.2% if the second neighbours' own force constants come from the strain alone.", "In the small supercell, one k-point leaves a force of up to 0.11 eV/Å in r²SCAN on the structure that was relaxed with several. So the defect feels its periodic images strongly there, and the other methods' differences from r²SCAN are less sure.", "The pure crystal's own force constants and scattering rates were calculated once beforehand, in 392 core-hours, which the runs below leave out.", "VASP prints its BRMIX warning once in a charged cell's first, rough run, since that starts from neutral atoms' density. That one is harmless."]}, "run_times": ["r²SCAN relaxation in VASP, 3 runs (72 to 256 atoms): 617 to 1,554 s each on 32 vCPUs (AMD EPYC, Intel Xeon).", "r²SCAN relaxation in VASP (72 atoms): 42 s on 16 vCPUs (Intel Xeon).", "r²SCAN force constants in VASP (72 atoms): 1,451 s on 16 vCPUs (AMD EPYC).", "the change in the force constants, and the supercell's stability, 4 runs: 1 to 2 s each on 4 vCPUs (AMD EPYC, Intel Xeon).", "r²SCAN force constants in VASP, 6 runs (256 atoms): 1,427 to 2,861 s each on 32 vCPUs (AMD EPYC, Intel Xeon).", "the T-matrix, and the Boltzmann equation in phono3py, 3 runs: 237 to 261 s each on 16 vCPUs (Intel Xeon).", "the scattering's phase shifts, for any resonances, 3 runs: 67 to 93 s each on 16 vCPUs (AMD EPYC).", "HSE06 relaxation in VASP (72 atoms): 246 s on 16 vCPUs (Intel Xeon).", "HSE06 force constants in VASP, 2 runs (72 atoms): 603 to 2,379 s each on 16 vCPUs (AMD EPYC).", "PBEsol relaxation in VASP (72 atoms): 82 s on 16 vCPUs (AMD EPYC).", "PBEsol force constants in VASP (72 atoms): 611 s on 16 vCPUs (AMD EPYC)."]}